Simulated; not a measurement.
{"formula": "Zr5Co4Zn", "space_group": "P4/mmm", "property": "relaxed structure and formation energy", "method": {"name": "r²SCAN", "program": "dft", "known_error": "On magnetic metals in our tests, it missed measured formation enthalpies by 0.08 eV per atom and volumes by 2% on average. Its competing phases and elements may have used any of our builds. Put on one zero, their energies agreed within 0.13 meV per atom in nine of ten, but about one magnetic run in fifty ended in another state."}, "notes": ["A learned potential took the relaxation's first steps, and DFT finished it. No distortion of lower symmetry was looked for, except any that an order of spins or orbitals brings, so the crystal may be unstable against one.", "The hull is built from a list of measured and predicted phases of these elements, in the same method. Most of those were relaxed by a learned potential and then loosely by DFT, which in a few left the potential's cell as it was.", "In our tests the cohesive energies of 22 transition metals missed by 0.4 eV per atom on average, and a compound carries its elements' errors in proportion.", "The states at the Fermi level are averaged over about 0.1 eV.", "A label such as Zr1 counts that element's sites, in the structure's order.", "The formation energy is relative to ω-Zr (lower in r²SCAN than its usual form), ferromagnetic fcc Co (lower in r²SCAN than its usual form) and hcp Zn.", "Our list of phases has no other structure of this formula, so none was compared.", "r²SCAN puts the magnetic metals Cr, Fe and Co too low in energy beside many of their compounds, so one that has been made can seem unstable, most of all where that element is among its competing phases. In our tests, the formation energies of CoSb, Co₂P, Zr₂Co, HfCo₂, FeGe, FeSi and Cr₃Si lay about 0.1 to 0.2 eV per atom above measured ones, but those of Pt's alloys with Cr or Fe (CrPt₃, FePt, FePt₃ and Fe₃Pt) lay about as far below.", "r²SCAN can give a metal moments that are too large, or that the real one lacks, and can choose the wrong order."], "structure": {"cell": {"a": 3.22, "c": 16.311}, "sites": [["Zr", "1a", 0, 0, 0], ["Zr", "2g", 0, 0, 0.1964], ["Zr", "2g", 0, 0, 0.3929], ["Co", "2h", 0.5, 0.5, 0.0978], ["Co", "2h", 0.5, 0.5, 0.2954], ["Zn", "1d", 0.5, 0.5, 0.5]], "relaxed_in": "r²SCAN", "before_relaxation": {"source": "a calculated one from the Alexandria database", "space_group": "P4/mmm", "cell": {"a": 3.223, "c": 16.159}, "sites": [["Zr", "1a", 0, 0, 0], ["Zr", "2g", 0, 0, 0.1957], ["Zr", "2g", 0, 0, 0.3908], ["Co", "2h", 0.5, 0.5, 0.0979], ["Co", "2h", 0.5, 0.5, 0.2931], ["Zn", "1d", 0.5, 0.5, 0.5]]}}, "values": {"formation_energy_eV_per_atom": -0.312, "energy_above_hull_meV_per_atom": 7, "cohesive_energy_eV_per_atom": 5.19, "band_gap_eV": 0.0, "states_at_fermi_level_per_eV_per_atom": 0.44, "unenhanced_sommerfeld_coefficient_mJ_per_K2_per_mol_of_atoms": 1.04, "density_g_per_cm3": 7.43, "volume_Å3_per_atom": 16.92, "magnetic_order": "antiferromagnetic", "kind_of_order_is_decided_in_this_method": true, "net_moment_μB_per_formula_unit": 0.0, "dimensions_of_bonding": 3, "is_polar": false, "nearest_neighbours_Å": {"Zr–Co": 2.78, "Zr–Zn": 2.87}, "neighbours": {"Zr1": "8 Co at 2.78 Å and 6 Zr (2 at 3.20 and 4 at 3.22 Å)", "Zr2": "8 Co at 2.79 Å and 6 Zr (1 at 3.20, 1 at 3.21 and 4 at 3.22 Å)", "Zr3": "4 Co at 2.78 Å, 4 Zn at 2.87 Å and 6 Zr (1 at 3.21, 4 at 3.22 and 1 at 3.49 Å)", "Co1": "8 Zr (4 at 2.78 and 4 at 2.79 Å) and 6 Co (1 at 3.19 and 5 at 3.22 Å)", "Co2": "8 Zr (4 at 2.78 and 4 at 2.79 Å) and 5 Co at 3.22 Å", "Zn": "8 Zr at 2.87 Å and 4 Zn at 3.22 Å"}, "shortest_distances_of_other_pairs_Å": {"Co–Zn": 3.34}, "lowest_mixture_of_other_formulas": [{"formula": "ZrCo", "space_group": "Pm-3m", "share_of_atoms": 0.8, "formation_energy_eV_per_atom": -0.318, "structure_is_from": "the Materials Project"}, {"formula": "ZrZn", "space_group": "Pm-3m", "share_of_atoms": 0.2, "formation_energy_eV_per_atom": -0.322, "structure_is_from": "the Materials Project"}], "energy_above_that_mixture_meV_per_atom": 7}, "run_times": {"relaxation_and_ground_state": ["The learned potential PET-OMat, first guess at the structure, which DFT may not use (10 atoms): 7 s on 4 vCPUs (Intel Xeon).", "r²SCAN single point, 10 runs (10 atoms): from 10 s (288 k-points, light settings) to 34 s (484 k-points, spin-polarised) on 4 vCPUs (AMD EPYC), summing to 3.9 min.", "r²SCAN single point, 23 runs (spin-polarised): from 9 s (20 atoms, 144 k-points, light settings) to 71 s (40 atoms, 108 k-points, light settings) on 16 vCPUs (AMD EPYC), summing to 7.4 min.", "r²SCAN relaxation, 3 runs (spin-polarised): from 16 s (10 atoms, 256 k-points, 5 steps) to 32 s (20 atoms, 242 k-points, 4 steps) on 16 vCPUs (AMD EPYC), summing to 68 s.", "r²SCAN single point with band energies (20 atoms, 242 k-points, bands at 113 k-points, spin-polarised): 43 s on 16 vCPUs (AMD EPYC).", "Together these used 2.7 vCPU-hours."]}}